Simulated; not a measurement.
{"series": "The resistance of the (31-43) twin boundary in hcp conductors", "what_changes": "the conductor, and with it any crystal structure and the boundary's lowest form, such as which element lies on its plane", "about": "These values are gathered from the members' own records, and the series may have further members that aren't given here. A pair of members is compared in the methods that have both. The methods disagree on it if two put it in opposite orders, each by more than any stated margin, and it's otherwise too close to tell if one is within that margin. Signs are counted likewise. A percentage is null where the mean size is within the margin. Agreement between methods doesn't show that they're right.", "quantities": [{"quantity": "the specific resistance at 300 K, in fΩ m²", "methods_and_checks": [{"for": ["Hf (hcp)", "Os (hcp)", "Re (hcp)"], "about": "Landauer transmission from plane-wave DFT, in r²SCAN, PBEsol, LAK (the meta-GGA of Lebeda, Aschebrock and Kümmel) and PBEsol+SOC (with spin–orbit coupling), across one flat, ordered boundary that r²SCAN relaxed from potentials' proposals. The resistance leaves out the perfect crystals' ballistic one. This method missed its lab check. As a share of what measured polycrystals show for each boundary crossed, which is itself uncertain by up to twofold, the median resistance of clean coincidence boundaries was about 90% in Al, 20% in Cu and 20% in Ni. Against less certain measurements it was about 50% in Au and 80% in Mo. Aluminium's coherent twin resisted 9 times as much as in its one measurement, in each of two programs. Earlier studies by this method missed too, as real boundaries in bulk metals resisted more than the calculated ones."}, {"for": ["Ru (hcp)", "Zr (hcp)"], "about": "Landauer transmission from plane-wave DFT, in r²SCAN, PBEsol and LAK (the meta-GGA of Lebeda, Aschebrock and Kümmel), across one flat, ordered boundary that r²SCAN relaxed from potentials' proposals. The resistance leaves out the perfect crystals' ballistic one. This method missed its lab check. As a share of what measured polycrystals show for each boundary crossed, which is itself uncertain by up to twofold, the median resistance of clean coincidence boundaries was about 90% in Al, 20% in Cu and 20% in Ni. Against less certain measurements it was about 50% in Au and 80% in Mo. Aluminium's coherent twin resisted 9 times as much as in its one measurement, in each of two programs. Earlier studies by this method missed too, as real boundaries in bulk metals resisted more than the calculated ones."}, {"for": ["Ti (hcp)"], "about": "Landauer transmission from plane-wave DFT, in r²SCAN, PBEsol and LDA, across one flat, ordered boundary that r²SCAN relaxed from potentials' proposals. The resistance leaves out the perfect crystals' ballistic one. This method missed its lab check. As a share of what measured polycrystals show for each boundary crossed, which is itself uncertain by up to twofold, the median resistance of clean coincidence boundaries was about 90% in Al, 20% in Cu and 20% in Ni. Against less certain measurements it was about 50% in Au and 80% in Mo. Aluminium's coherent twin resisted 9 times as much as in its one measurement, in each of two programs. Earlier studies by this method missed too, as real boundaries in bulk metals resisted more than the calculated ones."}], "members": [{"member": "Hf (hcp)", "note": "The bicrystal in which it was searched was distorted even in its grains' middles, so thicker grains may have another form.", "r²SCAN": 3.35, "PBEsol": 3.07, "LAK": 3.72, "PBEsol+SOC": 3.06}, {"member": "Os (hcp)", "r²SCAN": 0.929, "PBEsol": 0.912, "LAK": 0.993, "PBEsol+SOC": 0.966}, {"member": "Re (hcp)", "r²SCAN": 1.3, "PBEsol": 1.24, "LAK": 1.46, "PBEsol+SOC": 1.58}, {"member": "Ru (hcp)", "r²SCAN": 0.598, "PBEsol": 0.598, "LAK": 0.604}, {"member": "Ti (hcp)", "note": "The bicrystal in which it was searched was distorted even in its grains' middles, so thicker grains may have another form. In r²SCAN, PBEsol and LDA: the program warned of uncompensated moments. In PBEsol and LDA: the program warned of lost moment.", "r²SCAN": 3.22, "PBEsol": 2.75, "LDA": 2.72}, {"member": "Zr (hcp)", "note": "The bicrystal in which it was searched was distorted even in its grains' middles, so thicker grains may have another form.", "r²SCAN": 3.36, "PBEsol": 3.04, "LAK": 3.68}], "agreement": {"margin": 0.02, "all methods": {"on_each_member's_sign": {"agree": 6, "disagree": 0}, "on_each_pair's_order": {"agree": 14, "disagree": 0, "too_close_to_tell": 1}}, "PBEsol against r²SCAN": {"on_each_member's_sign": {"agree": 6, "disagree": 0}, "on_each_pair's_order": {"agree": 14, "disagree": 0, "too_close_to_tell": 1}, "mean_difference": -0.191, "mean_absolute_difference_as_percent_of_the_mean_size": 9.0, "mean_absolute_difference_in_changes_between_members_as_percent_of_their_mean_size": 15.1}, "LAK against r²SCAN": {"on_each_member's_sign": {"agree": 5, "disagree": 0}, "on_each_pair's_order": {"agree": 9, "disagree": 0, "too_close_to_tell": 1}, "mean_difference": 0.184, "mean_absolute_difference_as_percent_of_the_mean_size": 9.6, "mean_absolute_difference_in_changes_between_members_as_percent_of_their_mean_size": 12.4}, "PBEsol+SOC against r²SCAN": {"on_each_member's_sign": {"agree": 3, "disagree": 0}, "on_each_pair's_order": {"agree": 3, "disagree": 0}, "mean_difference": 0.009, "mean_absolute_difference_as_percent_of_the_mean_size": 10.9, "mean_absolute_difference_in_changes_between_members_as_percent_of_their_mean_size": 23.5}}}]}